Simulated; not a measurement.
{"formula": "ZrBe", "space_group": "Cmcm", "property": "optical response and colour of a metal", "method": {"name": "r²SCAN", "program": "dft", "known_error": "In our tests on 21 metals, its reflectance near 633 nm missed the measured one by 4 percentage points in the median, but by 19 to 28 in copper, TiN and AuAl₂, and in an earlier test by 38 in VN."}, "notes": ["The spectrum is that of independent particles, without local fields or spin–orbit coupling. The free electrons' damping isn't calculated, but taken as 0.1 eV. The transitions between bands are smeared by 0.1 eV, and their lifetimes, which would smooth peaks and dips, are left out.", "A reflectance is a flat surface's at normal incidence, and the colour is that of its mirror reflection in daylight. They and ε are means over polarisations. The film is free-standing and has that mean ε, and the sunlight is AM1.5G. The sphere is far smaller than the wavelength, and a value for a range is a mean over photon energy.", "These are the figures of the magnetic order that is given, and can change much with that order. The plasma energy and colour can be far off if the moments are false.", "The lowest plasmon is taken as the first energy at which ε₁ rises through zero with an ε₂ under 2, or under 5 if that zero is sharp. The strongest peak of energy loss can lie far higher.", "The remaining notes are on the crystal's structure and ground state.", "r²SCAN can give a metal moments that are too large, or that the real one lacks, and can choose the wrong order."], "caution": "The crystal's structure or ground state is in some doubt; see the notes after the results.", "values": {"unscreened_plasma_energy_of_free_electrons_eV": 3.75, "least_unscreened_plasma_energy_over_polarisations_eV": 2.82, "polarisation_of_plasmon_and_onset": "along a", "lowest_plasmon_eV": 6.88, "interband_onset_eV": null, "reflectance_percent": {"450 nm": 43, "550 nm": 47, "633 nm": 51, "650 nm": 52}, "permittivity_at_633_nm": {"ε1": -2.0, "ε2": 15}, "interband_ε2": {"0.5 eV": 71, "0.75 eV": 56, "1 eV": 34, "1.25 eV": 22, "1.5 eV": 18, "2 eV": 14, "3 eV": 10, "5 eV": 8.6}, "plasmonic_quality_−ε1/ε2_at_633_nm": 0.14, "colour_CIELAB": {"L*": 75, "a*": 1, "b*": 5, "C*": 5}, "sunlight_absorbed_by_an_opaque_piece_percent": 43, "daylight_through_a_10_nm_film_percent": 33, "width_of_hyperbolic_range_eV": 0.0, "absorption_of_a_small_sphere_in_water_um2_per_um3": {"400 to 700 nm": 20, "700 to 1350 nm": 6.5}, "mean_interband_ε2_from_800_to_2500_nm": 38}, "structure": {"cell": {"a": 3.348, "b": 10.267, "c": 3.778}, "sites": [["Zr", "4c", 0, 0.1495, 0.25], ["Be", "4c", 0, 0.441, 0.25]], "relaxed_in": "r²SCAN", "starting_structure": "a calculated one from the Open Quantum Materials Database"}, "ground_state": {"method": "r²SCAN", "program": "dft", "energy_above_hull_meV_per_atom": 64, "magnetic_order": "antiferromagnetic", "kind_of_order_is_decided_in_this_method": false}, "notes_on_the_results": {"notes": ["The free electrons' plasma energy is 3.75 eV (4.5 along a, 2.8 along b and 3.8 along c). The plasmon is given for light polarised along a, where the crystal conducts best. With the transitions between bands, the lowest plasmon lies at 6.88 eV, where that polarisation's ε₁ rises through zero and ε₂, with the free electrons' part, is 3.1. With such a loss a zero counts only if its width is under a fifth of its energy, and this one's width is 0.98 eV. By axis, the lowest plasmons are: 6.88 eV along a, none under 8 eV (a zero at 1.86 eV is too damped) along b and none under 8 eV (a zero at 2.32 eV is too damped) along c.", "For light polarised along a, the ε₂ of the transitions between bands is already over 1 at 0.3 eV, the lowest energy that is looked at, so no onset is given. A clear window, in which it stays under 1 just above the plasmon, is looked for only where the plasmon lies under 5 eV.", "At 633 nm, by axis, ε is −3.8 + 16i along a, 0.22 + 14i along b and −2.4 + 13i along c. Depending on the polarisation, it reflects 55% along a, 48% along b and 51% along c, a contrast of 8 points by the unrounded values.", "The absorption of a small sphere of it in water has no strong, clear peak between 0.5 and 5 eV, but rises to 59 μm² per μm³ by 5 eV. The sphere's plasmon needs ε₁ near −3.5 and a small ε₂.", "From 1.86 eV to 4.64 eV, ε₁ is negative for one polarisation and positive for another, and that is the widest of several such stretches. But to count as hyperbolic it has to be larger in size than ε₂ in both, and no such range is 0.05 eV wide. Within that stretch it comes nearest at 2.84 eV, where ε is −2.8 + 10i along a, 2.0 + 10i along b and 2.5 + 10i along c.", "The remaining notes are on the crystal's structure and ground state.", "Another structure of this formula, one built by analogy with a form of ZrZn, in space group Pm-3m, lies 32 meV per atom below the crystal.", "The magnetic order is undecided, since the lowest states are too close to rank with confidence."]}, "run_times": {"this_property": ["r²SCAN single point with independent-particle optics (8 atoms, 1,650 k-points, 60 empty bands, spin-polarised): 7.2 min on 16 vCPUs (AMD EPYC)."]}}